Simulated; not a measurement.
{"series": "Loss of an alkene from X in Ti(OMe)3X, in the gas", "what_changes": "the ligand X", "about": "These values are gathered from the members' own records, and the series may have further members that aren't given here. A pair of members is compared in the methods that have both. The methods disagree on it if two put it in opposite orders, each by more than any stated margin, and it's otherwise too close to tell if one is within that margin. Signs are counted likewise. A percentage is null where the mean size is within the margin. Agreement between methods doesn't show that they're right.", "quantities": [{"quantity": "the reaction's enthalpy at 298 K, in kJ/mol", "methods_and_checks": ["Single points, in Gaussian bases, on PBE0-D3(BJ) structures, with shared vibrational and spin–orbit terms. CCSD(T) is in a triple-zeta basis, with MP2's correction to quadruple zeta. A member may never have been made. The check that follows covers only the members that are marked as within it. On 16 measured enthalpies of reductive elimination (of H2, CH4, SiH4 or a halogen, mostly from groups 13 and 14), ωB97M-V is off by a mean of 11 kJ/mol (3.7%), and passes the marks that were set beforehand."], "members": [{"member": "Ti(NHtBu)(OMe)3 (X = NHtBu, tert-butylamido)", "ωB97M-V": 70.9, "PBE0-D3(BJ)": 78.5, "r²SCAN-D4": 72.3, "ωB97M(2)": 77.4, "CCSD(T)": 77.4}, {"member": "Ti(NEtMe)(OMe)3 (X = NEtMe, ethylmethylamido)", "ωB97M-V": 83.5, "PBE0-D3(BJ)": 98.2, "r²SCAN-D4": 90.4, "ωB97M(2)": 88.4, "CCSD(T)": 84.7}, {"member": "Ti(NEt2)(OMe)3 (X = NEt2, diethylamido)", "ωB97M-V": 79.8, "PBE0-D3(BJ)": 94.4, "r²SCAN-D4": 85.9, "ωB97M(2)": 84.8, "CCSD(T)": 81.4}, {"member": "Ti(NiPr2)(OMe)3 (X = NiPr2, diisopropylamido)", "ωB97M-V": 72.0, "PBE0-D3(BJ)": 81.4, "r²SCAN-D4": 73.5, "ωB97M(2)": 77.3, "CCSD(T)": 75.8}, {"member": "Ti(OMe)3(OEt) (X = OEt, ethoxo)", "ωB97M-V": 63.1, "PBE0-D3(BJ)": 78.2, "r²SCAN-D4": 72.1, "ωB97M(2)": 67.1, "CCSD(T)": 62.8}, {"member": "Ti(OMe)3(OiPr) (X = OiPr, isopropoxo)", "ωB97M-V": 69.4, "PBE0-D3(BJ)": 80.2, "r²SCAN-D4": 75.7, "ωB97M(2)": 74.5, "CCSD(T)": 71.9}, {"member": "Ti(OMe)3(OtBu) (X = OtBu, tert-butoxo)", "ωB97M-V": 73.0, "PBE0-D3(BJ)": 79.3, "r²SCAN-D4": 76.8, "ωB97M(2)": 79.0, "CCSD(T)": 77.8}], "agreement": {"margin": 4.0, "all methods": {"on_each_member's_sign": {"agree": 7, "disagree": 0}, "on_each_pair's_order": {"agree": 8, "disagree": 0, "too_close_to_tell": 13}}, "PBE0-D3(BJ) against ωB97M-V": {"on_each_member's_sign": {"agree": 7, "disagree": 0}, "on_each_pair's_order": {"agree": 10, "disagree": 0, "too_close_to_tell": 11}, "mean_difference": 11.2, "mean_absolute_difference_as_percent_of_the_mean_size": 15.3, "mean_absolute_difference_in_changes_between_members_as_percent_of_their_mean_size": 54.5}, "r²SCAN-D4 against ωB97M-V": {"on_each_member's_sign": {"agree": 7, "disagree": 0}, "on_each_pair's_order": {"agree": 11, "disagree": 0, "too_close_to_tell": 10}, "mean_difference": 5.0, "mean_absolute_difference_as_percent_of_the_mean_size": 6.8, "mean_absolute_difference_in_changes_between_members_as_percent_of_their_mean_size": 42.9}, "ωB97M(2) against ωB97M-V": {"on_each_member's_sign": {"agree": 7, "disagree": 0}, "on_each_pair's_order": {"agree": 14, "disagree": 0, "too_close_to_tell": 7}, "mean_difference": 5.26, "mean_absolute_difference_as_percent_of_the_mean_size": 7.2, "mean_absolute_difference_in_changes_between_members_as_percent_of_their_mean_size": 11.9}, "CCSD(T) against ωB97M-V": {"on_each_member's_sign": {"agree": 7, "disagree": 0}, "on_each_pair's_order": {"agree": 12, "disagree": 0, "too_close_to_tell": 9}, "mean_difference": 2.87, "mean_absolute_difference_as_percent_of_the_mean_size": 4.0, "mean_absolute_difference_in_changes_between_members_as_percent_of_their_mean_size": 35.4}}}, {"quantity": "the saddle point's enthalpy over the separate reactants at 298 K, in kJ/mol", "methods_and_checks": ["Single points, in Gaussian bases, on PBE0-D3(BJ) structures, with shared vibrational and spin–orbit terms. CCSD(T) is in a triple-zeta basis, with MP2's correction to quadruple zeta. A member may never have been made. The check that follows covers only the members that are marked as within it. A check on 9 measured activation energies (of β-hydride elimination from alkyls of B, Al and Ga, and of the decay of SiH4, Si2H6 and GeH4) missed its marks, as only 5 gave a saddle in PBE0. With ωB97M-V added for such saddles, 9 of the same cases give one, and ωB97M-V is off by a mean of 10 kJ/mol (6.3%), and most on Si2H6, whose saddle lies under its products. Its changes between like molecules are 83% off, and too few are clear for a verdict."], "members": [{"member": "Ti(NHtBu)(OMe)3 (X = NHtBu, tert-butylamido)", "ωB97M-V": 289.8, "PBE0-D3(BJ)": 279.5, "r²SCAN-D4": 271.2, "ωB97M(2)": 289.4, "CCSD(T)": 288.3}, {"member": "Ti(NEtMe)(OMe)3 (X = NEtMe, ethylmethylamido)", "ωB97M-V": 278.7, "PBE0-D3(BJ)": 270.6, "r²SCAN-D4": 262.5, "ωB97M(2)": 277.3, "CCSD(T)": 275.1}, {"member": "Ti(NEt2)(OMe)3 (X = NEt2, diethylamido)", "ωB97M-V": 277.7, "PBE0-D3(BJ)": 269.8, "r²SCAN-D4": 261.6, "ωB97M(2)": 277.0, "CCSD(T)": 275.1}, {"member": "Ti(NiPr2)(OMe)3 (X = NiPr2, diisopropylamido)", "ωB97M-V": 281.7, "PBE0-D3(BJ)": 274.3, "r²SCAN-D4": 265.1, "ωB97M(2)": 281.5, "CCSD(T)": 281.0}, {"member": "Ti(OMe)3(OEt) (X = OEt, ethoxo)", "ωB97M-V": 265.5, "PBE0-D3(BJ)": 262.2, "r²SCAN-D4": 246.9, "ωB97M(2)": 263.3, "CCSD(T)": 266.4}, {"member": "Ti(OMe)3(OiPr) (X = OiPr, isopropoxo)", "ωB97M-V": 245.8, "PBE0-D3(BJ)": 244.4, "r²SCAN-D4": 229.1, "ωB97M(2)": 242.4, "CCSD(T)": 249.6}, {"member": "Ti(OMe)3(OtBu) (X = OtBu, tert-butoxo)", "ωB97M-V": 221.9, "PBE0-D3(BJ)": 219.9, "r²SCAN-D4": 204.2, "ωB97M(2)": 219.8, "CCSD(T)": 230.0}], "agreement": {"margin": 4.0, "all methods": {"on_each_member's_sign": {"agree": 7, "disagree": 0}, "on_each_pair's_order": {"agree": 18, "disagree": 0, "too_close_to_tell": 3}}, "PBE0-D3(BJ) against ωB97M-V": {"on_each_member's_sign": {"agree": 7, "disagree": 0}, "on_each_pair's_order": {"agree": 18, "disagree": 0, "too_close_to_tell": 3}, "mean_difference": -5.77, "mean_absolute_difference_as_percent_of_the_mean_size": 2.2, "mean_absolute_difference_in_changes_between_members_as_percent_of_their_mean_size": 15.1}, "r²SCAN-D4 against ωB97M-V": {"on_each_member's_sign": {"agree": 7, "disagree": 0}, "on_each_pair's_order": {"agree": 18, "disagree": 0, "too_close_to_tell": 3}, "mean_difference": -17.2, "mean_absolute_difference_as_percent_of_the_mean_size": 6.5, "mean_absolute_difference_in_changes_between_members_as_percent_of_their_mean_size": 4.6}, "ωB97M(2) against ωB97M-V": {"on_each_member's_sign": {"agree": 7, "disagree": 0}, "on_each_pair's_order": {"agree": 18, "disagree": 0, "too_close_to_tell": 3}, "mean_difference": -1.49, "mean_absolute_difference_as_percent_of_the_mean_size": 0.6, "mean_absolute_difference_in_changes_between_members_as_percent_of_their_mean_size": 5.1}, "CCSD(T) against ωB97M-V": {"on_each_member's_sign": {"agree": 7, "disagree": 0}, "on_each_pair's_order": {"agree": 18, "disagree": 0, "too_close_to_tell": 3}, "mean_difference": 0.629, "mean_absolute_difference_as_percent_of_the_mean_size": 1.1, "mean_absolute_difference_in_changes_between_members_as_percent_of_their_mean_size": 17.4}}}]}